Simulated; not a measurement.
{"formula": "Mo2Rh5Pt5", "space_group": "C2/m", "property": "electric field gradients and quadrupole couplings", "method": {"name": "r²SCAN", "program": "dft", "known_error": "These runs use's own PAW data, which differ from the ground state's."}, "notes": ["The gradients are for atoms at rest. Vzz is the tensor's principal value of largest size. A coupling is the size of eQVzz/h, for the isotope's tabulated quadrupole moment Q (Stone, IAEA, INDC(NDS)-0833, 2021). A site's number counts its element's sites in the structure's order.", "Spin–orbit coupling is left out, which can move the gradients at and beside Pt. In our tests it moved some heavy elements' by next to nothing, and Bi's in Bi₂Se₃ by over half."], "caution": "Some of these results are doubtful; see the notes after them.", "structure": {"cell": {"a": 11.677, "b": 3.841, "c": 8.722, "beta": 116.57}, "sites": [["Mo", "4i", 0.4143, 0, 0.7421], ["Rh", "2a", 0, 0, 0], ["Rh", "4i", 0.0745, 0, 0.7496], ["Rh", "4i", 0.1666, 0, 0.4952], ["Pt", "2d", 0, 0.5, 0.5], ["Pt", "4i", 0.2444, 0, 0.2482], ["Pt", "4i", 0.3389, 0, 0.0039]], "relaxed_in": "r²SCAN", "starting_structure": "a calculated one from the Alexandria database"}, "values": {"sites": {"Mo": {"Vzz_1e21_V_per_m2": 2.04, "asymmetry": 0.4, "isotope": "95Mo", "quadrupole_coupling_size_MHz": 1.08, "highest_NQR_line_MHz": 0.316}, "Rh1": {"Vzz_1e21_V_per_m2": -3.6, "asymmetry": 0.41}, "Rh2": {"Vzz_1e21_V_per_m2": -2.37, "asymmetry": 0.04}, "Rh3": {"Vzz_1e21_V_per_m2": 2.29, "asymmetry": 0.65}, "Pt1": {"Vzz_1e21_V_per_m2": 2.38, "asymmetry": 0.44, "Vzz_axis": "at 29° to its shortest bond (to Mo)"}, "Pt2": {"Vzz_1e21_V_per_m2": -5.81, "asymmetry": 0.11, "Vzz_axis": "at 23° to its shortest bond (to Rh)"}, "Pt3": {"Vzz_1e21_V_per_m2": 1.64, "asymmetry": 0.99}}}, "ground_state": {"method": "r²SCAN", "program": "dft", "energy_above_hull_meV_per_atom": 0, "magnetic_order": "none"}, "notes_on_the_results": {"notes": ["At Pt1, a coarser mesh of k-points changes the gradient by 9%.", "By Löwdin's projections in the DFT code, Pt1's d orbitals hold 8.83 electrons, and dxy + dx²−y² − (dxz + dyz)/2 − dz² is +0.04, with z along the axis of Vzz; Pt2's d orbitals hold 8.91 electrons, and dxy + dx²−y² − (dxz + dyz)/2 − dz² is −0.02, with z along the axis of Vzz; Pt3's d orbitals hold 8.87 electrons, and dxy + dx²−y² − (dxz + dyz)/2 − dz² is −0.01, with z along the axis of Vzz. These counts move charge from anions to cations, so they compare only between sites with like neighbours, and to about 0.03 electron. A positive imbalance makes Vzz more positive, but uneven p orbitals, which aren't counted, often outweigh it.", "The gradient at Pt1, Pt2 and Pt3 is what is left of large parts that cancel.", "At Mo, Rh1, Rh2 and Rh3, a coarser mesh of k-points may change the gradient by up to a quarter, or by 0.04 × 10²¹ V/m² where it is small.", "We haven't compared a gradient at Pt1, Pt2 and Pt3 with measurement, so the known error doesn't cover it.", "Where the asymmetry is near 1, Vzz's sign and axis say little."]}, "run_times": {"this_property": ["r²SCAN single point with electric field gradients (12 atoms, 1,152 k-points): 65 s on 16 vCPUs (Intel Xeon).", "r²SCAN single point with electric field gradients on a coarser k-mesh as a check (12 atoms, 525 k-points): 73 s on 4 vCPUs (Intel Xeon).", "r²SCAN single point (12 atoms, 525 k-points): 22 s on 16 vCPUs (AMD EPYC).", "Together these used 28 vCPU-minutes."]}}